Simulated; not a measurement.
{"step": "MoO2Cl2* → MoOCl2* + O*", "face": "hexagonal MoSi₂(10-11)", "about": "Part of a network of reactions for the thermal atomic layer deposition of MoSi2 on itself. The slab was cut from the crystal at rev-vdW-DF2's lattice (a = 4.612, c = 6.600 Å), and is 6.8 Å thick, with its lowest 45% of atoms held and Si outermost. In rev-vdW-DF2 it had the lowest surface energy, by only 0.7%, of 24 endings of 6 low-index faces that aren't polar, each in its smallest cell, at chemical potentials midway between those of the film's equilibria with its two neighbouring solids. In rev-vdW-DF2's tests of this slab with Cl, CO and an adatom, a finer k-mesh than the energies' moved an energy of adsorption by up to 0.02 eV (1.5%), a wider cell (where the site was the same) by 0.02 eV (1.3%), and more held layers by 0.03 eV (2.0%), where the percentages are of those energies' mean size. The solid MoSi2 of a cycle's reactions is the usual form, against which this one's static energy is +0.028 eV an atom in rev-vdW-DF2. The film is taken to be this form of the crystal, though it may grow in another, or be amorphous.", "method": "Plane-wave PAW DFT in our DFT code. rev-vdW-DF2 made the structures and vibrations, from starts that learned potentials proposed, and r²SCAN+rVV10, optB88-vdW and RPBE are single points on those structures. optB88-vdW is close kin to rev-vdW-DF2, so their agreement shows little, and RPBE has no dispersion, so it binds large fragments too weakly. A star marks what is adsorbed. Each fragment is alone in its cell on a clean face, where a film that grows is crowded and rough. Energies are electronic, with no zero-point energy unless they say so. The slab is Mo18Si42, with its lowest 27 atoms held, in a cell of 1.07 nm² by 22.5 Å, with a dipole correction. Its k-mesh is 2×2 shifted for structures and 3×3 for energies, which are extrapolated from a Gaussian smearing of 0.2 eV. Each energy had a search for lower electronic states. rev-vdW-DF2's also tested for a magnet, and the other methods have spin only where it found one. Wavenumbers are with the slab held still, so by the reduced mass the stretch of a bond to one of its atoms is too low, by up to about half where that atom is much the lighter. Reactants and products are each at their lowest found, and apart, from runs that aren't among those timed here. For a metal complex that any cycle doses, a whole silane, H2, O2, O3 and N2O, that is only among the forms in which it lands from the gas. Free molecules and solids were relaxed in rev-vdW-DF2 too, in cells and meshes of their own, and each method has one cutoff for them and the slab. Atoms count as bonded within 1.22 times the sum of their covalent radii plus 0.1 Å, and hollows of different stacking aren't told apart.", "search": "The learned potential PET-MAD began 18 scans and 40 guesses with the bonds half made, and refined the lowest, which it also tried at 24 other places. Another learned potential climbed from 32 copies of the lowest tops. DFT tried 3 of the lowest paths, and a lower one may exist. Moves between sites and conformers are taken to be faster than the step. One calculator jumped between all these structures, which is the likely cause of any warning on its trajectory's energy.", "known_errors": ["Against 15 barriers of small molecules on Ru, Rh, Ir and NiAl, derived from measurements (three are those of functionals that match molecular beams, one of them RPBE), the mean absolute error was 0.41 eV (46% of the mean size) in rev-vdW-DF2, 0.50 (55%) in r²SCAN+rVV10, 0.35 (39%) in optB88-vdW and 0.16 (18%) in RPBE. On average rev-vdW-DF2 put the 7 from the gas 0.56 eV (77%) too low, the 5 splittings on the surface 0.29 eV (31%) too low and the 3 recombinations 0.28 eV (22%) too high. In rev-vdW-DF2, 29 differences between them of over 0.2 eV (0.87 on average) were 58% off, and 86% had the right sign. So rev-vdW-DF2 missed our pass mark (0.2 eV and 25%, with differences under 50% off and 85% right in sign). RPBE met it. Trends between faces are barely tested. No measured case had a halogen, a precursor or a large ligand, or was on Mo or a silicide.", "In all 26 whole reactions that were checked against tabulated enthalpies (of metal halides, carbonyls and RuO₄), all four methods put the way from the gaseous precursor to the film too far uphill, by a mean 1.6 to 1.9 eV a molecule (47% to 57% of the mean size). Their spread doesn't show this error, and how it's shared among the steps is unknown.", "A random 162 steps were searched again on PET-MAD alone, about three times as hard and from another seed. In rev-vdW-DF2 its top was over 0.1 eV lower (about 14% of a typical barrier) in 24, and that much higher in 11. Only 10 of the lower ones were converged saddles that lead to the products, and those were at most 0.5 eV lower.", "As a test of the program alone, VASP made r²SCAN+rVV10 single points on the same structures for 1099 steps of smaller fragments without spin. Its barriers differed from our DFT code's by a mean 0.004 eV (0.6% of their mean size), and by at most 0.03."], "outcome": "The top is a saddle that was converged on DFT's forces, with a negative curvature along its mode. DFT relaxations from its two sides gave the structures before and after it. Those could stop at 0.05 eV/Å, so either may be a shelf and no true minimum.", "top_above_the_reactants_eV": {"rev-vdW-DF2": 1.09, "r²SCAN+rVV10": 1.28, "optB88-vdW": 0.97, "RPBE": 1.02, "range": "0.31 eV, 28% of their mean size (0.31 eV without RPBE)"}, "top_above_the_free_molecule_eV": {"rev-vdW-DF2": -2.22, "r²SCAN+rVV10": -2.52, "optB88-vdW": -2.35, "RPBE": -0.55, "range": "1.97 eV, 103% of their mean size (0.30 eV without RPBE)", "signs": "agree"}, "reaction_energy_eV": {"rev-vdW-DF2": -0.46, "r²SCAN+rVV10": -0.38, "optB88-vdW": -0.51, "RPBE": -0.49, "range": "0.13 eV, 28% of their mean size (0.13 eV without RPBE)", "signs": "agree"}, "rates": {"about": "By transition-state theory, at kT/h over the highest in free energy of the top and the two sides, with no tunnelling, diffusion or count of equivalent paths. Where two fragments meet, a constant is per site, and is to be multiplied by both coverages. The adsorbate's atoms vibrate harmonically on a rigid slab, with imaginary modes and those under 50 cm⁻¹ raised to that, which understates the entropy of what is loosely bound.", "°C": [200, 300, 400], "forward": {"rev-vdW-DF2_zero_point_change_to_the_top_eV": -0.01, "rev-vdW-DF2_prefactor_over_the_top_at_300_°C_per_s": "4.9e+12", "log10_rate_constant_per_s": {"rev-vdW-DF2": [1.2, 3.2, 4.6], "r²SCAN+rVV10": [-0.9, 1.5, 3.2], "optB88-vdW": [2.5, 4.3, 5.6], "RPBE": [1.9, 3.8, 5.2], "range": [3.4, 2.8, 2.4], "range_without_RPBE": [3.4, 2.8, 2.4]}}, "backward": {"rev-vdW-DF2_zero_point_change_to_the_top_eV": -0.01, "rev-vdW-DF2_prefactor_over_the_top_at_300_°C_per_s": "6.0e+12", "log10_rate_constant_per_s": {"rev-vdW-DF2": [-3.7, -0.8, 1.2], "r²SCAN+rVV10": [-4.9, -1.8, 0.4], "optB88-vdW": [-2.8, -0.1, 1.8], "RPBE": [-3.2, -0.4, 1.5], "range": [2.1, 1.7, 1.4], "range_without_RPBE": [2.1, 1.7, 1.4]}}, "from_the_gas": {"about": "Of an ideal gas that is trapped at every collision, and then either leaves or takes this step, on 15 sites a nm².", "collisions_per_site_and_s_at_10_Pa": [5700.0, 5200.0, 4800.0], "log10_chance_per_collision": {"rev-vdW-DF2": [0.0, 0.0, 0.0], "r²SCAN+rVV10": [0.0, 0.0, 0.0], "optB88-vdW": [0.0, 0.0, 0.0], "RPBE": [-0.5, -1.2, -1.8], "range": [0.5, 1.2, 1.8], "range_without_RPBE": [0.0, 0.0, 0.0]}}}, "in_rev-vdW-DF2": {"apart": {"MoO2Cl2*": "Mo to 2 Mo and 3 Si; Cl to 1 Si; O to 1 Mo and 1 Si; O to 1 Si", "MoOCl2*": "Mo to 2 Mo and 3 Si; Cl to 1 Si; O to 1 Mo and 1 Si", "O*": "O to 2 Si"}, "along_the_path": {"before": {"eV_against_the_top_on_the_structures_mesh": -1.09, "parting_Mo1–O5_Å": 2.0, "bonded": "Mo to 2 Mo and 1 Si; Cl to 1 Si; O to 1 Mo and 1 Si (×2)"}, "top": {"eV_against_the_top_on_the_structures_mesh": 0.0, "parting_Mo1–O5_Å": 2.97, "bonded": "Mo to 1 Mo and 2 Si; O to 1 Mo and 1 Si (×2)"}, "after": {"eV_against_the_top_on_the_structures_mesh": -0.05, "parting_Mo1–O5_Å": 3.36, "bonded": "Mo to 1 Mo and 2 Si; O to 1 Mo and 1 Si (×2)"}}, "at_the_top": {"bonds_to_the_slab_Å": {"Mo1–Si(s)": [2.45, 2.86], "Mo1–Mo(s)": [2.71], "O4–Si(s)": [1.74], "O4–Mo(s)": [2.12], "O5–Si(s)": [1.63], "O5–Mo(s)": [2.21]}, "own_bonds_Å": {"Mo1–Cl2": 2.29, "Mo1–Cl3": 2.29, "Mo1–O4": 1.94}, "bader_charge_e": -2.34, "bader_charges_e": {"Mo1": 1.3, "Cl2": -0.47, "Cl3": -0.47, "O4": -1.31, "O5": -1.4}, "work_function_eV": {"clean": 5.07, "with_it": 5.35}, "d_band_centre_of_the_bonded_atoms_when_clean_eV": -0.19, "largest_move_of_a_slab_atom_Å": 0.49, "wavenumbers_cm-1": "54i 55 71 81 127 180 193 238 297 339 359 366 375 646 679", "structure_Å": "Mo1 0.00 0.00 1.30; Cl2 1.36 -1.37 2.52; Cl3 -0.48 1.43 3.02; O4 -1.76 -0.30 0.53; O5 -0.45 -2.76 0.31; Mo(s) -0.87 0.53 -1.22; Si(s) 1.67 -0.05 -0.50; Si(s) 0.28 2.58 0.10; Si(s) -3.33 -0.91 0.11; Mo(s) 0.62 -2.33 -1.57; Si(s) -1.63 -3.56 -0.48"}}, "run_times": ["a search for a fragment's poses with the learned potential PET-MAD (65 atoms): 1,465 s on 16 vCPUs (Intel Xeon).", "a search for a step's saddles with the learned potential PET-MAD (65 atoms): 1,341 s on 16 vCPUs (Intel Xeon).", "rev-vdW-DF2 search for a saddle and its ends in our DFT code, with the learned potential PET-MAD choosing the steps, 2 runs (65 atoms): 190 to 3,860 s each on 16 vCPUs (AMD EPYC, Intel Xeon).", "rev-vdW-DF2 relaxation of a slab in our DFT code (60 atoms): 35 s on 16 vCPUs (Intel Xeon).", "rev-vdW-DF2 single point on a slab in our DFT code, with a search for lower electronic states, 3 runs (60 to 65 atoms): 17 to 202 s each on 16 vCPUs (AMD EPYC).", "r²SCAN+rVV10 single point on a slab in our DFT code, with a search for lower electronic states, 2 runs (60 to 65 atoms): 61 to 80 s each on 16 vCPUs (AMD EPYC, Intel Xeon).", "optB88-vdW single point on a slab in our DFT code, with a search for lower electronic states, 2 runs (60 to 65 atoms): 26 to 101 s each on 16 vCPUs (AMD EPYC, Intel Xeon).", "RPBE single point on a slab in our DFT code, with a search for lower electronic states, 2 runs (60 to 65 atoms): 23 to 34 s each on 16 vCPUs (Intel Xeon).", "searches for saddles and their ends with a learned potential, and not DFT (65 atoms): 23 s on one shared H100.", "rev-vdW-DF2 force constants of an adsorbate by finite differences in our DFT code (65 atoms): 445 s on 16 vCPUs (Intel Xeon)."]}